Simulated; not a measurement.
{"material": "amorphous In₄₉Sn₃₇Ga₁₄ oxide", "family": "amorphous oxide semiconductors", "design": {"base": "In", "second": "Ga", "second_percent": 14, "third": "Sn", "third_percent": 37, "fourth": null, "fourth_percent": 0}, "nominal_atomic_percent": {"Ga": 5.21, "In": 18.25, "O": 62.76, "Sn": 13.78}, "method": "One cell of this glass, which learned potentials quenched from the melt and DFT then relaxed. One cell's values scatter about the glass's. Springs kept the hot anions from pairing. So fast a quench leaves more disorder than a real glass has, and the composition may really crystallise or unmix. VASP then calculated the cells in r²SCAN+rVV10 at one k-point, without spin. A cell counts as relaxed if no force is over 0.15 eV/Å. A learned potential proposes how the ions follow a strain or a field, and directions in which it slides are pinned. That can leave one cell's modulus a fifth too high. The moduli are Voigt's averages, an upper bound. Neighbours are counted within 1.32 times the cation's usual distance to its three nearest anions, and their means are over the cations. The mean bond length averages each kind of bond's median. The formation energy is from the elements' crystals and molecules, whose runs had their own cutoff and k-meshes, with no correction. The electrons' responses are plain r²SCAN's. The spectrum is of independent electrons on a finer mesh, with the empty bands raised by HSE06's shift. Tauc's line is fitted where α is 30,000 to 200,000 per cm, and no gap is given where it ends well below the cells' lowest transitions. The index is at 633 nm, from ε∞ in a finite field, with that spectrum's dispersion.", "check_against_measurements": {"summary": "Against measurements on dense films and bulk glasses of oxides and oxynitrides, this method's mean error, and its root-mean-square error in a change, were: density 1% low and 5% (45 cases); Young's modulus 18% low and 21% (29 cases); index 1% high and 3% (34 cases); dielectric constant κ 3% low and 37% (76 cases); Tauc gap 13% low and 23% (31 cases, and 1 with no value). Over amorphous materials of all sorts, they were 1% high and 2% for 50 bond lengths, and 1% high and 13% for 53 coordination numbers. No formation energy or thermal conductivity was compared.", "properties": {"density": {"bar": "met", "least_change_taken_as_resolved": "12%"}, "Young's modulus": {"bar": "missed, with an error in a change of 21% (23% among films), against a bar of 11% and 64% for predicting no change", "least_change_taken_as_resolved": "26%"}, "refractive index": {"bar": "missed, with an error in a change of 4.1% among films, against a bar of 3.5% and 19% for predicting no change", "least_change_taken_as_resolved": "7%"}, "dielectric constant κ": {"bar": "missed, with an error in a change of 37% (45% among films), against a bar of 15% and 90% for predicting no change", "least_change_taken_as_resolved": "57%"}, "mean bond length": {"bar": "missed, with an error in a change of 2.7% among films, against a bar of 2% and 22% for predicting no change", "least_change_taken_as_resolved": "4%"}, "mean coordination number": {"bar": "missed, with an error in a change of 13% (15% among films), against a bar of 10% and 69% for predicting no change", "least_change_taken_as_resolved": "17%"}}}, "atoms_in_the_cell": {"Ga": 5, "In": 19, "O": 64, "Sn": 14}, "density_g_per_cm3": 6.669, "youngs_modulus_gpa": 133.261, "mean_coordination": 5.684, "mean_bond_length_angstrom": 2.104, "formation_energy_ev_per_atom": -1.816, "bulk_modulus_gpa": 126.048, "shear_modulus_gpa": 50.333, "failures": [], "structure_from_the_learned_potential": {"cubic_cell_side_angstrom": 10.929, "positions_angstrom": {"Ga": [[1.193, 4.3, 3.943], [8.305, 6.753, 8.942], [0.265, 8.574, 8.018], [8.767, 10.378, 6.42], [4.015, 2.277, 0.152]], "In": [[5.999, 8.973, 9.888], [7.011, 10.144, 1.669], [8.02, 3.852, 6.943], [9.153, 4.519, 3.174], [3.82, 4.98, 2.038], [5.172, 4.073, 8.568], [1.655, 10.624, 10.669], [9.53, 8.941, 10.723], [0.008, 5.031, 8.909], [3.712, 8.855, 1.528], [7.322, 1.537, 4.169], [10.343, 1.192, 8.757], [9.291, 1.319, 1.19], [0.055, 9.522, 2.745], [1.33, 10.251, 5.791], [2.179, 1.127, 2.921], [3.982, 2.418, 5.184], [3.026, 7.53, 4.296], [0.76, 3.133, 0.575]], "O": [[6.803, 7.588, 8.359], [9.719, 2.723, 7.142], [4.125, 1.039, 3.523], [0.617, 2.948, 9.361], [4.327, 8.397, 8.638], [1.201, 8.542, 4.396], [4.187, 5.891, 8.319], [10.457, 9.761, 6.71], [1.851, 10.237, 1.864], [7.362, 1.626, 2.077], [0.062, 8.066, 1.127], [5.698, 1.745, 10.566], [5.066, 7.354, 0.189], [2.036, 9.106, 7.396], [8.55, 0.332, 8.071], [6.034, 7.129, 4.987], [0.006, 1.092, 10.908], [4.873, 3.299, 1.458], [9.269, 10.216, 1.649], [7.985, 7.309, 10.711], [10.908, 5.083, 0.085], [3.858, 3.003, 7.127], [4.875, 9.201, 6.299], [2.427, 1.748, 0.894], [1.814, 4.306, 2.198], [1.566, 6.714, 8.794], [4.296, 4.286, 4.255], [0.952, 1.295, 7.055], [8.28, 2.182, 10.443], [9.025, 0.901, 5.18], [3.467, 3.333, 9.685], [10.246, 2.878, 2.144], [6.262, 5.118, 6.665], [5.622, 5.849, 2.64], [5.19, 10.039, 0.718], [9.875, 7.703, 9.022], [8.936, 5.17, 8.336], [10.456, 3.852, 4.702], [2.711, 5.672, 0.216], [3.686, 6.771, 6.043], [7.244, 8.017, 2.253], [1.609, 5.84, 4.883], [7.667, 10.197, 10.462], [0.545, 0.433, 4.148], [7.522, 3.695, 4.566], [4.123, 9.091, 3.557], [0.203, 7.012, 6.686], [3.29, 0.245, 5.98], [2.763, 6.984, 2.341], [6.781, 10.255, 3.764], [0.072, 9.975, 9.414], [6.707, 2.734, 8.128], [2.605, 8.692, 10.7], [7.675, 9.016, 6.044], [1.862, 2.647, 4.541], [7.832, 4.684, 1.604], [10.819, 5.921, 2.982], [5.613, 10.662, 8.563], [9.612, 8.661, 4.047], [8.651, 6.272, 4.548], [5.822, 1.261, 5.519], [2.796, 0.619, 9.05], [1.371, 4.296, 7.378], [6.273, 4.808, 10.434]], "Sn": [[6.792, 3.185, 0.644], [10.741, 2.042, 5.498], [7.648, 8.185, 4.241], [5.402, 7.308, 7.001], [7.015, 1.02, 9.181], [1.03, 6.315, 1.292], [4.94, 10.494, 4.74], [2.27, 2.543, 8.209], [2.077, 6.066, 6.93], [6.051, 5.15, 4.579], [3.362, 7.014, 9.823], [3.772, 10.197, 7.78], [6.715, 6.373, 1.004], [10.614, 7.036, 4.749]]}}, "structure_relaxed_by_dft": {"cubic_cell_side_angstrom": 10.911, "positions_angstrom": {"Ga": [[1.201, 4.285, 3.947], [8.287, 6.735, 8.928], [0.261, 8.558, 8.008], [8.744, 10.356, 6.402], [4.012, 2.265, 0.154]], "In": [[5.992, 8.954, 9.875], [6.993, 10.138, 1.665], [8.016, 3.844, 6.916], [9.142, 4.512, 3.166], [3.811, 4.974, 2.034], [5.169, 4.062, 8.545], [1.65, 10.598, 10.651], [9.507, 8.937, 10.708], [0.002, 5.013, 8.898], [3.703, 8.838, 1.525], [7.309, 1.539, 4.158], [10.327, 1.191, 8.742], [9.271, 1.322, 1.184], [0.051, 9.52, 2.747], [1.335, 10.23, 5.775], [2.184, 1.125, 2.917], [3.987, 2.414, 5.174], [3.037, 7.516, 4.292], [0.767, 3.133, 0.579]], "O": [[6.799, 7.589, 8.337], [9.711, 2.717, 7.136], [4.134, 1.039, 3.51], [0.623, 2.942, 9.351], [4.319, 8.381, 8.631], [1.203, 8.525, 4.388], [4.193, 5.879, 8.314], [10.44, 9.727, 6.681], [1.856, 10.213, 1.865], [7.34, 1.632, 2.066], [0.048, 8.064, 1.126], [5.698, 1.745, 10.537], [5.044, 7.331, 0.202], [2.036, 9.074, 7.382], [8.538, 0.328, 8.053], [6.002, 7.125, 4.967], [0.015, 1.087, 10.903], [4.874, 3.297, 1.46], [9.249, 10.205, 1.65], [7.949, 7.323, 10.69], [10.869, 5.074, 0.091], [3.862, 2.998, 7.114], [4.869, 9.183, 6.292], [2.421, 1.74, 0.899], [1.81, 4.287, 2.196], [1.558, 6.698, 8.779], [4.282, 4.29, 4.26], [0.956, 1.278, 7.048], [8.277, 2.189, 10.414], [9.013, 0.899, 5.162], [3.461, 3.33, 9.669], [10.23, 2.875, 2.151], [6.257, 5.119, 6.654], [5.624, 5.827, 2.636], [5.173, 10.028, 0.711], [9.866, 7.675, 9.022], [8.916, 5.144, 8.324], [10.435, 3.851, 4.703], [2.689, 5.649, 0.209], [3.675, 6.759, 6.045], [7.23, 8.007, 2.241], [1.61, 5.832, 4.872], [7.656, 10.201, 10.439], [0.539, 0.433, 4.13], [7.506, 3.686, 4.553], [4.118, 9.083, 3.55], [0.185, 6.986, 6.677], [3.286, 0.248, 5.971], [2.755, 6.97, 2.338], [6.775, 10.239, 3.76], [0.061, 9.968, 9.389], [6.703, 2.727, 8.095], [2.587, 8.668, 10.679], [7.646, 8.988, 6.037], [1.865, 2.632, 4.552], [7.831, 4.683, 1.593], [10.791, 5.928, 2.973], [5.594, 10.653, 8.551], [9.587, 8.649, 4.038], [8.623, 6.256, 4.549], [5.821, 1.257, 5.525], [2.79, 0.613, 9.036], [1.372, 4.279, 7.356], [6.273, 4.81, 10.41]], "Sn": [[6.789, 3.186, 0.638], [10.729, 2.037, 5.492], [7.625, 8.169, 4.228], [5.394, 7.289, 6.988], [7.005, 1.02, 9.154], [1.019, 6.314, 1.285], [4.938, 10.474, 4.737], [2.273, 2.536, 8.193], [2.061, 6.054, 6.914], [6.046, 5.146, 4.571], [3.355, 6.993, 9.807], [3.763, 10.173, 7.773], [6.704, 6.361, 1.002], [10.592, 7.031, 4.737]]}}, "run_times": ["melt and quench on the learned potential PET-MAD-S 1.6 (with VASP's single points, to correct its pressure), 6 runs (102 atoms): 2,709 to 5,011 s each on 16 vCPUs (AMD EPYC, Intel Xeon).", "r²SCAN+rVV10 relaxation in VASP, 6 runs (102 atoms): 1,527 to 9,288 s each on 16 vCPUs (AMD EPYC, Intel Xeon).", "r²SCAN response to a field in VASP, 4 runs (102 atoms): 2,837 to 3,668 s each on 16 vCPUs (AMD EPYC).", "r²SCAN+rVV10 force constants in VASP, 4 runs (102 atoms): 1,373 to 2,580 s each on 16 vCPUs (AMD EPYC, Intel Xeon).", "r²SCAN+rVV10 elastic constants in VASP, 6 runs (102 atoms): 2,572 to 4,543 s each on 16 vCPUs (AMD EPYC, Intel Xeon).", "HSE06 levels in VASP, 4 runs (102 atoms): 328 to 518 s each on 16 vCPUs (AMD EPYC, Intel Xeon).", "r²SCAN optical spectrum in VASP, 4 runs (102 atoms): 1,662 to 2,517 s each on 16 vCPUs (AMD EPYC, Intel Xeon)."]}